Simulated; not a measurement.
{"formula": "PdAgGa3", "space_group": "C2/m", "property": "Bader charges", "method": {"name": "r²SCAN, with Bader's analysis of the density", "program": "our DFT code", "known_error": "In our tests on over 100 crystals, our DFT code's and VASP's mean charges of an element differed by 0.01 e in the median, and by about 0.3 e at most, in perchlorates, where our DFT code's match a calculation with all the electrons."}, "notes": ["A Bader charge is not an oxidation state: in a salt it's usually smaller, and in an alloy it also counts how the atoms share the space.", "Our own script averages the atoms' charges, and gives any maximum of the density on a bond between two like atoms of a non-metal or metalloid to those atoms.", "Electrons between the atoms, as in an electride, count as an atom's unless the density has a maximum there."], "values": {"mean_charges_e": {"Pd": -0.64, "Ag": -0.18, "Ga": 0.27}, "mean_basin_volumes_Å3": {"Pd": 18.1, "Ag": 19.8, "Ga": 15.8}}, "structure": {"cell": {"a": 7.12, "b": 7.357, "c": 6.677, "beta": 102.48}, "sites": [["Pd", "4i", 0.1024, 0, 0.3374], ["Ag", "4i", 0.4361, 0, 0.1837], ["Ga", "4g", 0, 0.1845, 0], ["Ga", "8j", 0.2187, 0.1869, 0.6816]], "relaxed_in": "r²SCAN", "starting_structure": "a calculated one from the Alexandria database"}, "ground_state": {"method": "r²SCAN", "program": "our DFT code", "energy_above_hull_meV_per_atom": 97, "magnetic_order": "none"}, "run_times": {"this_property": ["Our DFT code, r²SCAN single point with Bader charges (10 atoms, 605 k-points): 26 s on 16 vCPUs (Intel Xeon)."]}}